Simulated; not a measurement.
{"film": "fluorosilicate glass (SiOF) with 7% F", "gas": "H₂O", "method": "Plane-wave PAW DFT in VASP 6.6.1, at Γ, in fixed periodic cells with one neutral molecule or atom of the gas. The learned potential PET-MAD-S 1.6, with D3, proposed the sites and paths, and chose the optimiser's steps. Any structure here was then relaxed on r²SCAN+rVV10's own forces, with a cutoff of 400 eV and VASP's standard PAW datasets for most non-metals. Those settings also gave the vibrations, and leave multiple bonds such as N₂'s about 1% too long. Energies are single points at those structures, with more accurate datasets and a cutoff of 600 eV, in r²SCAN+rVV10, rev-vdW-DF2, PBE0-D3(BJ) and r²SCAN. The last lacks long-range dispersion, and any of them may prefer another site or path than the first's. Spin is assumed to be absent. Energies have no zero-point or thermal term, unless they say so.", "cells": "The film is modelled by 5 periodic cells, with no surface, which were chosen from 12 for a low energy and a wide gap. Each was built from chosen groups, with no dangling bond, by Wooten, Winer and Weaire's bond switching on our own rough springs, at a chosen 2.1 g/cm³, so its chemistry is assumed, and a deposited film has more defects. The learned potential PET-MAD-S 1.6 then relaxed each, with or without a brief anneal, and kept whichever of 50 or more local disturbances lowered it, and r²SCAN+rVV10 relaxed it to zero stress. This case tried 5 of them, with their atoms relaxed again in VASP.", "check_against_measurements": "This case has no verdict of its own. r²SCAN+rVV10's medians, with zero-point energy, were compared with measurements by marks that were set beforehand. Plain, melt-quenched amorphous SiO₂ passes, against silica glass. For He, Ne, H₂, O₂, Ar and N₂ the barriers to diffusion are off by 0.11 eV (14%) on average, and the permeabilities, at 200 to 1,000 °C, by a factor of 5. With Kr too, the permeabilities' activation energies are off by 0.16 eV (19%). Ar's barriers are too high, and O₂'s and N₂'s too low. SiO₂ of ordinary density that was built by bond switching is too open: its permeabilities are about 30 times too high, and their activation energies just miss their mark of 25%. A looser set of four barriers to diffusion, whose real films may differ from these cells, is off by 44%, and misses its mark of 35%. He's in amorphous ZrSiO₄ is within 1%, and water's is too low by under 10% in SiO₂ and by about a quarter in porous SiCOH, but H₂'s in hydrogenated carbon is six times too high. Against membranes that probably have pores or defects, with no mark, the activation energies of He and H₂ in SiC:H are six to eight times too high, and in the most methylated SiCOH, He's is about 20% too high and CO₂'s a third of the measured one. So a deposited film may pass a gas far more easily than these cells do.", "known_errors": "These are of the barrier to permeation in r²SCAN+rVV10, with percentages of the values' mean size. A case's cells scatter by 0.42 eV (37%) on average, as a standard deviation, so a median of five is itself rough. In cells of 22 films, nearly all of light elements, eight k-points or single points in a second code (our DFT code) each moved it by under 0.01 eV (under 1%) on average. Relaxing at the final settings moved it by 0.02 eV (1%), mostly through one cell that fell by a fifth. In the learned potential, eight copies of the cell with one molecule lowered it by 0.04 eV (3%) on average, and by up to 0.12 eV, in the 20 that converged. A harder search from another seed gave the same value, to 0.03 eV, in 24 of 28 cells, a lower one in two, a higher one in one, and no path in one. ", "film_alone": {"atoms_in_a_cell": {"Si": 36, "F": 8, "O": 68}, "density_g_per_cm3": 2.19, "median_gap_at_Γ_eV": {"r²SCAN+rVV10": 6.45, "rev-vdW-DF2": 5.65, "PBE0-D3(BJ)": 8.45, "r²SCAN": 6.57}}, "definitions": "A cell's path is the lowest that was found on which the gas can go on without end, in any one direction, through the periodic film. A window is a narrow place between two voids, and a top is a maximum of the energy along a path. The barrier to permeation is the highest top's energy minus the free gas's, and is negative where the whole path lies below that. The barrier to diffusion is that top's energy minus the cell's lowest site's, for a gas that has come to equilibrium among the sites. The gas has to stay whole, with no new covalent bond, though it may bind to a metal's ion, and H₂O, NH₃, HF and H₂ to any cation. Nothing here includes pinholes, cracks, grain boundaries, pores wider than a cell or transport after a reaction, any of which can carry far more in a real film. The potential searched the windows, dropping any hop in which the gas reacts, and it alone shows that a path joins up. DFT converged those of its tops that could be the highest, and their rivals, and then relaxed to both sides of the highest. A ring is a loop of the film's bonds at that top. The gas is followed in straight lines from the top to the minima on both sides, and may cross the smallest ring well before or after the top, which counts only if that ring is still whole. A larger ring is also named if one was found around the gas at the top. A top's lowest vibration is taken for the one along the path, and is left out. The gas's vibrations are harmonic, with the film held. One whose force constant is negative or under 0.05 eV/Å² is listed as soft, and is raised to that wherever it's used. The film's strain energy is that of its atoms as they stand, with the gas taken away, minus the relaxed film's. Two of the film's atoms count as bonded up to 0.33 Å beyond their covalent radii's sum, but not a metal to a metal, Si or Ge, nor two cations that only share an edge. A bond is listed as broken or made only if their distance also changes by more than 0.5 Å.", "cells_with_a_value": 5, "doubts": ["Some of these results are doubtful; see the notes after them."], "median_barrier_to_permeation_eV": {"r²SCAN+rVV10": -0.09, "rev-vdW-DF2": 0.04, "PBE0-D3(BJ)": 0.06, "r²SCAN": 0.11}, "methods_with_dispersion_agree_on_that": {"on_the_sign": false, "spread_eV": 0.15, "as_a_percent_of_r²SCAN+rVV10's": 167}, "median_barrier_to_diffusion_eV": {"r²SCAN+rVV10": 0.42, "rev-vdW-DF2": 0.46, "PBE0-D3(BJ)": 0.48, "r²SCAN": 0.44}, "r²SCAN+rVV10's_medians_with_the_gas's_zero-point_energy_eV": {"permeation": 0.0, "diffusion": 0.43}, "rough_permeability": {"about": "By transition-state theory at each cell's highest top alone: (kT/h) × (q_top/q_gas) × exp(−E/kT) × L²/(3V) ÷ RT. E is the barrier to permeation with no zero-point energy, L the path's repeat and V the cell's volume. q_top is the partition function of the gas's vibrations there, less the lowest, and q_gas the free ideal gas's in a unit volume, both from the bottoms of their wells. Every method takes r²SCAN+rVV10's vibrations. For a dilute gas, the flux through a film is this times the difference in pressure, divided by the thickness. It leaves out other paths and tops, tunnelling, the film's own motion and any change in the film on heating. It's therefore uncertain by a power of ten at best, and by many where the barrier is high, the film is cold or the cells differ. At 25 °C the median cell's lowest site would be half full at about 1e4 Pa, above which the gas isn't dilute and this may not hold.", "median_log10_of_mol_per_m_s_Pa": {"25 °C": {"r²SCAN+rVV10": -14.8, "rev-vdW-DF2": -17.1, "PBE0-D3(BJ)": -17.4, "r²SCAN": -18.2}, "200 °C": {"r²SCAN+rVV10": -14.9, "rev-vdW-DF2": -16.4, "PBE0-D3(BJ)": -16.5, "r²SCAN": -17.0}, "400 °C": {"r²SCAN+rVV10": -14.9, "rev-vdW-DF2": -15.9, "PBE0-D3(BJ)": -16.0, "r²SCAN": -16.4}, "900 °C": {"r²SCAN+rVV10": -14.7, "rev-vdW-DF2": -15.3, "PBE0-D3(BJ)": -15.3, "r²SCAN": -15.5}}, "r²SCAN+rVV10's_in_each_cell": {"25 °C": [-16.5, -14.8, -18.7, -13.8, -12.3], "200 °C": [-16.0, -14.9, -17.5, -14.3, -13.0], "400 °C": [-15.7, -14.9, -16.8, -14.4, -13.3], "900 °C": [-15.2, -14.7, -16.0, -14.4, -13.4]}}, "by_cell": {"cell 1": {"search": "The potential tried 71 windows and relaxed 67 hops among 54 sites, in 47,163 force calls. The path repeats after 11.6 Å. DFT was run at 3 of its 7 tops, and at 0 of rival paths.", "highest_top": {"energy_above_the_free_gas_eV": {"r²SCAN+rVV10": 0.0, "rev-vdW-DF2": 0.09, "PBE0-D3(BJ)": 0.14, "r²SCAN": 0.19}, "r²SCAN+rVV10": {"it_is": "a converged saddle", "zero-point_energy_above_the_free_gas's_eV": 0.09, "gas's_wavenumbers_per_cm": [210, 250, 260, 360, 410, 1600, 3750, 3850], "gas's_bonds_Å": [0.967, 0.968], "nearest_contacts_Å": "H···O 2.17, H···O 2.20, H···O 2.55, H···O 2.62, O···O 2.71, O···O 2.71", "gas's_Bader_charge": 0.0, "from_its_centre_to_the_untouched_film's_nearest_atom_Å": 2.08, "film's_largest_move_Å": "O 0.65", "film's_strain_energy_eV": 0.35, "film's_bonds_changed": "none", "gas's_atoms_from_its_centre_Å": "O -0.06 -0.02 0.00; H 0.26 0.79 -0.41; H 0.71 -0.41 0.44", "film's_atoms_within_4_Å_of_that_centre": "O 1.35 -2.18 -0.70; O -0.47 1.01 2.47; O -0.15 -0.80 -2.60; O -1.83 1.20 -1.82; Si 0.18 -2.19 -1.84; O 0.86 -1.29 2.42; O -1.58 2.45 0.45; O -1.19 -2.71 -1.21; Si -0.31 -0.42 3.16; Si -1.48 0.06 -2.91; Si -1.33 2.29 2.03; Si -2.54 2.24 -0.83; F 2.41 0.78 -2.59; O -1.69 -1.25 3.09; F 1.78 3.25 -0.74; O -1.95 -3.16 1.28"}}, "barrier_to_diffusion_eV": {"r²SCAN+rVV10": 0.57, "rev-vdW-DF2": 0.63, "PBE0-D3(BJ)": 0.64, "r²SCAN": 0.58}, "the_step_across_that_top_in_r²SCAN+rVV10": {"gas's_move_Å": 3.9, "film's_largest_move_Å": 0.5, "smallest_ring_found_that_the_gas_passes_through": "Si₇O₇", "top_above_the_minima_on_its_two_sides,_at_the_relaxations'_settings_eV": [0.56, 0.12]}}, "cell 2": {"search": "The potential tried 71 windows and relaxed 14 hops among 56 sites, in 16,885 force calls. The path repeats after 11.8 Å. DFT was run at 4 of its 7 tops, and at 0 of rival paths.", "highest_top": {"energy_above_the_free_gas_eV": {"r²SCAN+rVV10": -0.09, "rev-vdW-DF2": 0.04, "PBE0-D3(BJ)": 0.06, "r²SCAN": 0.11}, "r²SCAN+rVV10": {"it_is": "a converged saddle", "zero-point_energy_above_the_free_gas's_eV": 0.09, "gas's_wavenumbers_per_cm": [130, 210, 250, 460, 500, 1600, 3750, 3850], "gas's_bonds_Å": [0.967, 0.968], "nearest_contacts_Å": "H···O 2.30, H···O 2.45, H···F 2.50, H···O 2.52, H···O 2.54, H···Si 2.80", "gas's_Bader_charge": 0.01, "from_its_centre_to_the_untouched_film's_nearest_atom_Å": 1.96, "film's_largest_move_Å": "O 0.74", "film's_strain_energy_eV": 0.33, "film's_bonds_changed": "none", "gas's_atoms_from_its_centre_Å": "O -0.02 0.01 -0.06; H 0.19 0.67 0.62; H 0.07 -0.84 0.39", "film's_atoms_within_4_Å_of_that_centre": "O 1.48 -1.50 -1.58; O -1.73 1.30 1.72; O -0.95 2.58 -0.41; F 2.55 -0.87 0.68; Si 2.68 -0.70 -0.89; O -0.35 -0.59 2.88; Si -2.24 2.06 0.40; O 2.76 0.86 -1.28; Si -1.84 -0.04 2.58; Si 0.49 -1.53 -2.85; O -3.13 1.08 -0.54; O -0.96 -2.12 -2.46; O -2.65 -1.21 1.79; O 0.31 -0.07 -3.51; O -2.12 0.85 -2.99; O -0.01 2.47 -2.87; Si -0.39 3.45 -1.63; Si -0.68 1.20 -3.60"}}, "barrier_to_diffusion_eV": {"r²SCAN+rVV10": 0.42, "rev-vdW-DF2": 0.46, "PBE0-D3(BJ)": 0.48, "r²SCAN": 0.44}, "the_step_across_that_top_in_r²SCAN+rVV10": {"gas's_move_Å": 2.5, "film's_largest_move_Å": 0.7, "smallest_ring_found_that_the_gas_passes_through": "Si₁₁O₁₁", "top_above_the_minima_on_its_two_sides,_at_the_relaxations'_settings_eV": [0.26, 0.15]}}, "cell 3": {"search": "The potential tried 75 windows and relaxed 79 hops among 67 sites, in 55,847 force calls. The path repeats after 11.6 Å. DFT was run at 3 of its 7 tops, and at 7 of rival paths.", "highest_top": {"energy_above_the_free_gas_eV": {"r²SCAN+rVV10": 0.1, "rev-vdW-DF2": 0.23, "PBE0-D3(BJ)": 0.26, "r²SCAN": 0.3}, "r²SCAN+rVV10": {"zero-point_energy_above_the_free_gas's_eV": 0.11, "gas's_wavenumbers_per_cm": [220, 270, 340, 460, 500, 1620, 3780, 3870], "gas's_bonds_Å": [0.964, 0.967], "nearest_contacts_Å": "H···F 1.91, H···F 2.09, H···O 2.13, H···O 2.47, H···O 2.48, O···O 2.64", "gas's_Bader_charge": 0.0, "from_its_centre_to_the_untouched_film's_nearest_atom_Å": 1.72, "film's_largest_move_Å": "F 1.15", "film's_strain_energy_eV": 0.5, "film's_bonds_changed": "none", "gas's_atoms_from_its_centre_Å": "O 0.03 0.02 0.05; H -0.65 -0.66 0.04; H 0.15 0.27 -0.87", "film's_atoms_within_4_Å_of_that_centre": "F -1.43 -0.58 1.98; F -0.97 0.98 -2.24; O 1.92 1.84 0.35; O 0.47 1.31 2.50; O 0.70 -1.78 -2.13; O -1.67 -2.20 -1.01; O 2.52 0.09 -1.57; Si 0.96 2.44 1.47; Si -0.82 0.49 2.98; Si 3.10 1.03 -0.37; O -0.27 3.25 0.80; Si 2.28 -1.42 -2.11; Si -0.59 -2.76 -2.08; Si -2.41 1.66 -2.24; O -3.52 -1.06 0.40; O -3.44 0.95 -1.24; O 3.89 0.07 0.66"}}, "barrier_to_diffusion_eV": {"r²SCAN+rVV10": 0.67, "rev-vdW-DF2": 0.67, "PBE0-D3(BJ)": 0.7, "r²SCAN": 0.67}, "the_step_across_that_top_in_r²SCAN+rVV10": {"gas's_move_Å": 3.4, "film's_largest_move_Å": 1.1, "smallest_ring_found_that_the_gas_passes_through": "Si₈O₈", "top_above_the_minima_on_its_two_sides,_at_the_relaxations'_settings_eV": [0.58, 0.19]}}, "cell 4": {"search": "The potential tried 71 windows and relaxed 22 hops among 40 sites, in 19,144 force calls. The path repeats after 11.8 Å. DFT was run at 4 of its 10 tops, and at 0 of rival paths.", "highest_top": {"energy_above_the_free_gas_eV": {"r²SCAN+rVV10": -0.15, "rev-vdW-DF2": -0.03, "PBE0-D3(BJ)": -0.05, "r²SCAN": 0.04}, "r²SCAN+rVV10": {"it_is": "a converged saddle", "zero-point_energy_above_the_free_gas's_eV": 0.09, "gas's_wavenumbers_per_cm": [140, 250, 270, 320, 510, 1600, 3740, 3860], "gas's_bonds_Å": [0.966, 0.967], "nearest_contacts_Å": "H···O 1.85, H···O 2.56, H···O 2.57, O···O 2.58, H···Si 2.67, H···O 2.69", "gas's_Bader_charge": 0.0, "from_its_centre_to_the_untouched_film's_nearest_atom_Å": 2.32, "film's_largest_move_Å": "O 0.33", "film's_strain_energy_eV": 0.22, "film's_bonds_changed": "none", "gas's_atoms_from_its_centre_Å": "O -0.02 -0.06 -0.03; H 0.05 0.81 -0.45; H 0.20 0.08 0.90", "film's_atoms_within_4_Å_of_that_centre": "O -0.39 -0.96 -2.42; O -0.26 0.25 2.68; O 1.28 -2.38 -0.74; O -0.63 2.46 1.39; Si -0.04 -2.37 -1.68; O -1.46 1.45 -2.43; O -1.30 -2.88 -0.86; Si -1.19 1.57 2.62; Si -1.58 -0.06 -3.00; O -0.42 3.39 -1.05; Si 2.86 -2.23 -0.51; F 3.08 -1.78 0.99; O -2.72 1.21 2.36; Si 0.51 -0.65 3.77; O 0.73 -2.12 3.14; Si -0.82 3.77 0.47; O -1.09 -3.39 1.71; F 2.61 0.88 -2.86; O 3.52 -1.11 -1.47; Si -2.08 -3.38 0.44"}}, "barrier_to_diffusion_eV": {"r²SCAN+rVV10": 0.39, "rev-vdW-DF2": 0.37, "PBE0-D3(BJ)": 0.39, "r²SCAN": 0.38}, "the_step_across_that_top_in_r²SCAN+rVV10": {"gas's_move_Å": 3.3, "film's_largest_move_Å": 0.2, "smallest_ring_found_that_the_gas_passes_through": "Si₈O₈", "top_above_the_minima_on_its_two_sides,_at_the_relaxations'_settings_eV": [0.13, 0.26]}}, "cell 5": {"search": "The potential tried 71 windows and relaxed 60 hops among 60 sites, in 35,342 force calls. The path repeats after 17.0 Å. DFT was run at 4 of its 13 tops, and at 2 of rival paths.", "highest_top": {"energy_above_the_free_gas_eV": {"r²SCAN+rVV10": -0.19, "rev-vdW-DF2": -0.07, "PBE0-D3(BJ)": -0.13, "r²SCAN": -0.04}, "r²SCAN+rVV10": {"zero-point_energy_above_the_free_gas's_eV": 0.07, "gas's_wavenumbers_per_cm": [110, 190, 220, 300, 330, 1620, 3780, 3870], "gas's_bonds_Å": [0.965, 0.966], "nearest_contacts_Å": "H···F 1.80, H···O 2.55, H···O 2.82, O···O 2.95, H···Si 3.10, O···Si 3.15", "gas's_Bader_charge": 0.0, "from_its_centre_to_the_untouched_film's_nearest_atom_Å": 2.37, "film's_largest_move_Å": "O 0.47", "film's_strain_energy_eV": 0.14, "film's_bonds_changed": "none", "gas's_atoms_from_its_centre_Å": "O 0.04 -0.05 -0.03; H 0.04 0.15 0.91; H -0.60 0.57 -0.42", "film's_atoms_within_4_Å_of_that_centre": "F -2.05 1.16 -1.29; O 2.24 -1.06 1.33; O 0.08 -2.67 1.04; O 2.69 1.23 -0.02; Si 3.16 -0.29 0.24; O -0.88 -2.82 -1.41; Si 1.61 -2.53 1.50; Si -1.14 -3.17 0.13; O -2.47 -2.46 0.68; O 3.18 -1.19 -1.13; F 0.23 -1.67 -3.42; Si -2.69 0.76 -2.70"}}, "barrier_to_diffusion_eV": {"r²SCAN+rVV10": 0.37, "rev-vdW-DF2": 0.32, "PBE0-D3(BJ)": 0.29, "r²SCAN": 0.32}, "the_step_across_that_top_in_r²SCAN+rVV10": {"gas's_move_Å": 3.3, "film's_largest_move_Å": 0.3, "smallest_ring_found_that_the_gas_passes_through": "Si₁₀O₁₀", "top_above_the_minima_on_its_two_sides,_at_the_relaxations'_settings_eV": [0.2, 0.17]}}}, "notes_on_the_results": {"doubts": ["In cell 1, r²SCAN+rVV10 confirmed no saddle at 1 of the path's tops, and slid well aside and below the proposal there, so the value may be too low."]}, "run_times": ["r²SCAN+rVV10 relaxation and vibrations of the free gas, in VASP (3 atoms): 507 s on 16 vCPUs (Intel Xeon).", "single points in r²SCAN+rVV10, then rev-vdW-DF2, then r²SCAN, then PBE0-D3(BJ), in VASP, 16 runs (3 to 115 atoms): 158 to 2,598 s each on 16 vCPUs (AMD EPYC, Intel Xeon).", "r²SCAN+rVV10 relaxation of the film alone, in VASP, 9 runs (112 atoms): 262 to 528 s each on 16 vCPUs (AMD EPYC).", "the search for sites and paths with the learned potential PET-MAD-S 1.6, 5 runs (115 atoms): 3,400 to 10,302 s each on 16 vCPUs (AMD EPYC, Intel Xeon).", "r²SCAN+rVV10 relaxation of the gas at a site, in VASP, 20 runs (115 atoms): 179 to 821 s each on 16 vCPUs (AMD EPYC, Intel Xeon).", "r²SCAN+rVV10 search for the saddle at a top, in VASP, 27 runs (115 atoms): 273 to 8,281 s each on 16 vCPUs (AMD EPYC, Intel Xeon).", "r²SCAN+rVV10 relaxations from both sides of the highest top, in VASP, 5 runs (115 atoms): 1,169 to 2,714 s each on 16 vCPUs (AMD EPYC, Intel Xeon).", "single points in r²SCAN+rVV10, in VASP, 10 runs (112 atoms): 220 to 547 s each on 16 vCPUs (AMD EPYC, Intel Xeon).", "r²SCAN+rVV10 vibrations of the gas in the held film, in VASP, 10 runs (115 atoms): 786 to 1,574 s each on 16 vCPUs (AMD EPYC, Intel Xeon)."]}